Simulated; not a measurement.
{"formula": "Hf3BN2", "space_group": "Immm", "property": "shifts of the vibrations at Γ with pressure", "method": {"name": "harmonic modes at Γ, from force constants by perturbation theory in r²SCAN, in cells with 2% less and more volume, with the shape and atoms relaxed", "program": "The DFT code, with our own scripts for the modes and their slopes", "known_error": "In our only test on a metal, Sb, the slope was nearly twice the measured one, while in 14 insulators without moments, half of 62 measured slopes, all under 10 cm⁻¹ per GPa, were met within 0.4."}, "notes": ["A Grüneisen parameter is −d ln ν/d ln V, and a slope is that times the frequency over the bulk modulus, both at zero pressure and 0 K.", "In our tests, two codes' Grüneisen parameters differed by up to 0.15 for lines above 170 cm⁻¹, and mostly by up to 0.4 for those from 90 to 150, and none under 90 was compared. For a line near 90 cm⁻¹ that pressure softens fast, they were −5.9 and −4.4.", "In our tests on 20 non-magnetic metals in r²SCAN, 1.5 times the k-points along each axis changed the highest line's Grüneisen parameter by 3% or less in 18, and by 10 and 14% in the other two.", "The k-points can move a metal's low modes far: in our tests a denser mesh raised one by half in one metal, and made a large imaginary one real in another.", "The values leave out spin–orbit coupling."], "caution": "Some of these results are doubtful; see the notes after them.", "values": {"highest_mode_slope_cm-1_per_GPa": 2.8, "highest_mode_gruneisen_parameter": 0.98, "least_gruneisen_parameter_of_modes_from_50_cm-1": 0.98, "modes": [{"frequency_cm-1": 122, "symmetry": "B3u", "allowed_in": "infrared", "gruneisen_parameter": 2.6, "slope_cm-1_per_GPa": 1.3, "kinetic_energy_and_motion": "Hf 100%"}, {"frequency_cm-1": 142, "symmetry": "B2g", "allowed_in": "Raman", "gruneisen_parameter": 2.3, "slope_cm-1_per_GPa": 1.4, "kinetic_energy_and_motion": "Hf 100%"}, {"frequency_cm-1": 160, "symmetry": "B2u", "allowed_in": "infrared", "gruneisen_parameter": 1.6, "slope_cm-1_per_GPa": 1.1, "kinetic_energy_and_motion": "Hf 99%"}, {"frequency_cm-1": 163, "symmetry": "B3g", "allowed_in": "Raman", "gruneisen_parameter": 2.0, "slope_cm-1_per_GPa": 1.4, "kinetic_energy_and_motion": "Hf 100%"}, {"frequency_cm-1": 182, "symmetry": "B1u", "allowed_in": "infrared", "gruneisen_parameter": 1.6, "slope_cm-1_per_GPa": 1.2, "kinetic_energy_and_motion": "Hf 100%"}, {"frequency_cm-1": 183, "symmetry": "Ag", "allowed_in": "Raman", "gruneisen_parameter": 1.39, "slope_cm-1_per_GPa": 1.1, "kinetic_energy_and_motion": "Hf 100%"}, {"frequency_cm-1": 423, "symmetry": "B2u", "allowed_in": "infrared", "gruneisen_parameter": 2.23, "slope_cm-1_per_GPa": 3.9, "kinetic_energy_and_motion": "N 93%; stretches Hf–N"}, {"frequency_cm-1": 427, "symmetry": "B3u", "allowed_in": "infrared", "gruneisen_parameter": 2.23, "slope_cm-1_per_GPa": 4.0, "kinetic_energy_and_motion": "N 90%; stretches Hf–N"}, {"frequency_cm-1": 458, "symmetry": "B1u", "allowed_in": "infrared", "gruneisen_parameter": 2.0, "slope_cm-1_per_GPa": 3.8, "kinetic_energy_and_motion": "N 87%; stretches Hf–N"}, {"frequency_cm-1": 459, "symmetry": "B3g", "allowed_in": "Raman", "gruneisen_parameter": 1.79, "slope_cm-1_per_GPa": 3.4, "kinetic_energy_and_motion": "N 100%; stretches Hf–N"}, {"frequency_cm-1": 480, "symmetry": "B2g", "allowed_in": "Raman", "gruneisen_parameter": 1.88, "slope_cm-1_per_GPa": 3.8, "kinetic_energy_and_motion": "N 100%; stretches Hf–N"}, {"frequency_cm-1": 520, "symmetry": "Ag", "allowed_in": "Raman", "gruneisen_parameter": 1.7, "slope_cm-1_per_GPa": 3.7, "kinetic_energy_and_motion": "N 100%; stretches Hf–N"}, {"frequency_cm-1": 598, "symmetry": "B3u", "allowed_in": "infrared", "gruneisen_parameter": 1.02, "slope_cm-1_per_GPa": 2.5, "kinetic_energy_and_motion": "B 95%; stretches Hf–B"}, {"frequency_cm-1": 652, "symmetry": "B2u", "allowed_in": "infrared", "gruneisen_parameter": 1.15, "slope_cm-1_per_GPa": 3.1, "kinetic_energy_and_motion": "B 96%; stretches Hf–B"}, {"frequency_cm-1": 675, "symmetry": "B1u", "allowed_in": "infrared", "gruneisen_parameter": 0.98, "slope_cm-1_per_GPa": 2.8, "kinetic_energy_and_motion": "B 91%; stretches Hf–B"}], "bulk_modulus_GPa": 240, "percent_change_of_axes_for_1_percent_of_volume": {"a": 0.33, "b": 0.34, "c": 0.34}}, "structure": {"cell": {"a": 3.274, "b": 4.604, "c": 9.823}, "sites": [["Hf", "2a", 0, 0, 0], ["Hf", "4i", 0, 0, 0.3318], ["B", "2d", 0.5, 0, 0.5], ["N", "4j", 0.5, 0, 0.1652]], "relaxed_in": "r²SCAN", "starting_structure": "a calculated one from the Alexandria database"}, "ground_state": {"method": "r²SCAN", "program": "dft", "energy_above_hull_meV_per_atom": 10, "magnetic_order": "none"}, "notes_on_the_results": {"notes": ["If it's really a metal, free electrons largely hide the infrared lines.", "A separate calculation of its harmonic spectrum, by frozen waves, found no imaginary mode at its own wavevectors."]}, "run_times": {"this_property": ["r²SCAN relaxation in a fixed cell, 6 runs (6 atoms, 1,125 k-points): from 8 s (2 steps) to 15 s (4 steps) on 16 vCPUs (AMD EPYC), summing to 65 s.", "r²SCAN DFPT Γ-point phonons with their ground state, 3 runs (6 atoms, 1,125 k-points): 7.3 to 11 min each on 16 vCPUs (AMD EPYC), summing to 27 min.", "Together these used 7.5 vCPU-hours."]}}